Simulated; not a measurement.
{"formula": "Li3Cr2HfS6", "space_group": "C2/m", "property": "relaxed structure and formation energy", "method": {"name": "r²SCAN", "program": "dft", "known_error": "On magnetic metals in our tests, it missed measured formation enthalpies by 0.08 eV per atom and volumes by 2% on average. Its competing phases and elements may have used any of our builds. Put on one zero, their energies agreed within 0.13 meV per atom in nine of ten, but about one magnetic run in fifty ended in another state."}, "notes": ["A learned potential took the relaxation's first steps, and DFT finished it. No distortion of lower symmetry was looked for, except any that an order of spins or orbitals brings, so the crystal may be unstable against one.", "The values with spin–orbit coupling rest on a further run, with no atom moved and the spins started along c. All the others leave it out.", "The hull is built from a list of measured and predicted phases of these elements, in the same method. Most of those were relaxed by a learned potential and then loosely by DFT, which in a few left the potential's cell as it was.", "In our tests the cohesive energies of 22 transition metals missed by 0.4 eV per atom on average, and a compound carries its elements' errors in proportion.", "The states at the Fermi level are averaged over about 0.1 eV.", "A label such as Li1 counts that element's sites, in the structure's order.", "Our list of phases has no other structure of this formula, so none was compared.", "Without a U, r²SCAN can turn an insulating sulfide or selenide with moments into a metal, as r²SCAN did GaV₄S₈ in our tests, though most such metals had no gap in HSE06 either.", "r²SCAN can give a metal moments that are too large, or that the real one lacks, and can choose the wrong order.", "r²SCAN puts the magnetic metals Cr, Fe and Co too low in energy beside many of their compounds, so this crystal's energy above the hull may be too high."], "structure": {"cell": {"a": 6.166, "b": 10.801, "c": 6.38, "beta": 108.37}, "sites": [["Li", "2a", 0, 0, 0], ["Li", "4g", 0, 0.3328, 0], ["Cr", "4h", 0, 0.1676, 0.5], ["Hf", "2d", 0, 0.5, 0.5], ["S", "4i", 0.2405, 0, 0.7354], ["S", "8j", 0.2477, 0.1684, 0.267]], "relaxed_in": "r²SCAN", "before_relaxation": {"source": "a calculated one from the Alexandria database", "space_group": "C2/m", "cell": {"a": 6.071, "b": 10.516, "c": 6.435, "beta": 108.31}, "sites": [["Li", "2a", 0, 0, 0], ["Li", "4g", 0, 0.3347, 0], ["Cr", "4h", 0, 0.1668, 0.5], ["Hf", "2d", 0, 0.5, 0.5], ["S", "4i", 0.229, 0, 0.7331], ["S", "8j", 0.2484, 0.1744, 0.2682]]}}, "values": {"formation_energy_eV_per_atom": -1.419, "energy_above_hull_meV_per_atom": 33, "cohesive_energy_eV_per_atom": 4.4, "band_gap_eV": 0.0, "states_at_fermi_level_per_eV_per_atom": 0.42, "unenhanced_sommerfeld_coefficient_mJ_per_K2_per_mol_of_atoms": 0.99, "density_g_per_cm3": 4.08, "volume_Å3_per_atom": 16.8, "magnetic_order": "antiferromagnetic", "kind_of_order_is_decided_in_this_method": true, "net_moment_μB_per_formula_unit": 0.0, "formation_energy_with_spin_orbit_eV_per_atom": -1.418, "band_gap_with_spin_orbit_eV": 0.0, "states_at_fermi_level_with_spin_orbit_per_eV_per_atom": 0.42, "dimensions_of_bonding": 3, "is_polar": false, "nearest_neighbours_Å": {"Cr–S": 2.44, "Hf–S": 2.52, "Li–S": 2.57}, "neighbours": {"Li1": "6 S (2 at 2.57 and 4 at 2.63 Å) [LiS₆ octahedron, angles 85 to 95°]", "Li2": "6 S (2 at 2.60 and 4 at 2.64 Å) [LiS₆ octahedron, angles 85 to 94°]", "Cr": "6 S (2 at 2.44, 2 at 2.51 and 2 at 2.52 Å) [CrS₆ octahedron]", "Hf": "6 S (2 at 2.52 and 4 at 2.55 Å) [HfS₆ octahedron]", "S1": "2 Cr at 2.52 Å, 1 Hf at 2.52 Å and 3 Li (1 at 2.57 and 2 at 2.64 Å)", "S2": "2 Cr at 2.44 and 2.51 Å, 1 Hf at 2.55 Å and 3 Li (1 at 2.60, 1 at 2.63 and 1 at 2.64 Å)"}, "shortest_distances_of_other_pairs_Å": {"Cr–Cr": 3.56, "Li–Li": 3.56, "Cr–Hf": 3.58, "Li–Cr": 3.66, "Li–Hf": 3.67}, "lowest_mixture_of_other_formulas": [{"formula": "LiCrS2", "space_group": "P-3m1", "share_of_atoms": 0.556, "formation_energy_eV_per_atom": -1.299, "structure_is_from": "the Materials Project"}, {"formula": "Li2HfS3", "space_group": "C2/m", "share_of_atoms": 0.333, "formation_energy_eV_per_atom": -1.739, "structure_is_from": "Alexandria"}, {"formula": "HfS2", "space_group": "P-3m1", "share_of_atoms": 0.083, "formation_energy_eV_per_atom": -1.804, "structure_is_from": "the Materials Project"}, {"formula": "Cr", "share_of_atoms": 0.028}], "energy_above_that_mixture_meV_per_atom": 33}, "notes_on_the_results": {"notes": ["Through its 6 S, each Li shares edges with 6 Li, 4 Cr and 2 Hf, and corners with 4 Cr and 2 Hf. Through its 6 S, Cr shares edges with 6 Li, 3 Cr and 3 Hf, and corners with 6 Li. Through its 6 S, Hf shares edges with 6 Li and 6 Cr, and corners with 6 Li.", "The formation energy is relative to bcc Li, antiferromagnetic bcc Cr, hcp Hf and orthorhombic S₈.", "Its Fermi level lies about 0.2 eV above a gap of about 1.5 eV, with 2 electrons between them for every 24 atoms."]}, "run_times": {"relaxation_and_ground_state": ["The learned potential PET-OMat, first guess at the structure, which DFT may not use (12 atoms): 6 s on 4 vCPUs (AMD EPYC).", "r²SCAN single point (12 atoms, 60 k-points, spin-polarised): 27 s on 4 vCPUs (Intel Xeon).", "r²SCAN single point, 19 runs (spin-polarised): from 9 s (12 atoms, 240 k-points, light settings) to 84 s (48 atoms, 60 k-points, light settings) on 16 vCPUs, summing to 9.8 min.", "r²SCAN relaxation, 2 runs (spin-polarised): 24 s (12 atoms, 192 k-points, 10 steps) and 33 s (24 atoms, 108 k-points, 6 steps) on 16 vCPUs.", "r²SCAN single point with band energies (24 atoms, 256 k-points, bands at 200 k-points, spin-polarised): 1.7 min on 16 vCPUs (Intel Xeon).", "r²SCAN single point with density of states (24 atoms, 48 k-points, 384-point k-mesh for the density of states, spin-polarised): 41 s on 16 vCPUs (Intel Xeon).", "r²SCAN+SOC single point with density of states (24 atoms, 48 k-points, 384-point k-mesh for the density of states): 2.5 min on 16 vCPUs (Intel Xeon).", "Together these used 4.2 vCPU-hours."]}}